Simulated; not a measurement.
{"formula": "La6PN4", "space_group": "Cmcm", "property": "orbital make-up of the electronic states", "method": {"name": "r²SCAN, with Löwdin's projections of the states", "program": "our DFT code", "known_error": "In our tests on 61 crystals, our DFT code and VASP agreed within 0.05 eV on a centre and 1 point on a share nine times in ten, but another choice of orbitals often changes a share by 10 to 60% of itself, and typically moves a centre by 0.1 eV, or by 0.3 for an early metal's d and 0.7 for a metal's p."}, "notes": ["Our DFT code projects the states on free atoms' orbitals, made orthogonal by Löwdin's method, and our own script averages over energy, so counts and shares are approximate."], "caution": "The crystal's structure or ground state is in some doubt; see the notes after the results.", "values": {"filled_shells": null, "shares_at_the_fermi_level_percent": null}, "structure": {"cell": {"a": 3.863, "b": 12.454, "c": 19.385}, "sites": [["La", "4a", 0, 0, 0], ["La", "4c", 0, 0.1538, 0.25], ["La", "8f", 0, 0.2785, 0.5783], ["La", "8f", 0, 0.4539, 0.1519], ["P", "4c", 0, 0.8334, 0.25], ["N", "8f", 0, 0.0829, 0.1252], ["N", "8f", 0, 0.359, 0.0393]], "relaxed_in": "r²SCAN", "starting_structure": "a calculated one from the Alexandria database"}, "ground_state": {"method": "r²SCAN", "program": "our DFT code", "energy_above_hull_meV_per_atom": 13, "magnetic_order": "ferromagnetic", "kind_of_order_is_decided_in_this_method": false}, "notes_on_the_results": {"notes": ["A run for this analysis departs from the ground state's: a moment differs by 0.73 μB. So one of the two isn't converged, or they are in different states. For that reason its figures, which follow, don't count as the crystal's values. Filled states per atom, of the shells that this analysis covers, with their centre, and in brackets their mean energies around the 10% and the 90% mark: La 5d, 1.7 electrons at −2.43 eV (−3.92 to −0.30); La 4f, 0.2 electrons at −2.37 eV (−3.44 to −0.40); P 3p, 3.8 electrons at −2.70 eV (−3.68 to −1.76); N 2p, 3.9 electrons at −2.76 eV (−3.61 to −1.95). Energies are from the Fermi level, and states are counted down to −12 eV. A shell may have gaps between its marks, and a little weight in a distant band can pull either one far out. The d shell of La is wide enough to take in part of its neighbours' states, so its count can be too high. The f shell of La is empty in the free atom, so what is counted in it is mixed in from other states, and depends much on the projection.", "A run for this analysis departs from the ground state's: a moment differs by 0.73 μB. So one of the two isn't converged, or they are in different states. For that reason its figures, which follow, don't count as the crystal's values. States at the Fermi level, per eV and per atom of each element: La 5d 0.554, La 4f 0.056, P 3p 0.051 and N 2p 0.041. So the states there are 80% La 5d, 8% La 4f, 1% P 3p, 4% N 2p and 7% in other orbitals. The d shell of La is wide enough to take in part of its neighbours' states, so its share can be too high. The f shell of La is empty in the free atom, so its share depends much on the projection. All the states, of both spins, per eV and atom: 0.378 at the Fermi level. Below it they average 0.396 over 0.3 eV and 0.188 over 1.5 eV, and above it 0.363 and 0.607. Within 1.5 eV of the Fermi level, and averaged over about 0.1 eV, that density is highest (0.81) at +0.95 eV. It is lowest (0.005) at −1.20 eV.", "The remaining notes are on the crystal's structure and ground state.", "The magnetic order is undecided, since a rougher run with opposed spins, which are slight within the atomic spheres, ended near or below parallel spins and wasn't followed up. DFT often gives a metal weak moments that the real one lacks, so this one's may not be real."]}, "run_times": {"this_property": ["Our DFT code, r²SCAN single point with density of states, 4 runs (22 atoms, 1,296-point k-mesh for the density of states, spin-polarised): from 6.1 min (300 k-points) to 11 min (675 k-points) on 16 vCPUs (AMD EPYC), summing to 34 min."]}}